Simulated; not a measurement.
{"formula": "BaMn2Ti2O7", "space_group": "Imm2", "property": "orbital make-up of the electronic states", "method": {"name": "r²SCAN+U (U = 1.7 eV on Mn and 1.4 eV on Ti), with Löwdin's projections of the states", "program": "our DFT code", "known_error": "In our tests on eleven compounds of Cr to Ni, VASP's U, which acts on other orbitals than our DFT code's, gave the d states 1 to 9 points more of the valence edge, in one made the lowest empty state another band's, and moved the d states' centre up by up to 0.4 eV and the anion's p down by up to 0.6 in the five where those were compared, while another choice of orbitals often changes a share by 10 to 60% of itself."}, "notes": ["Our DFT code projects the states on free atoms' orbitals, made orthogonal by Löwdin's method, and our own script averages over energy, so counts and shares are approximate.", "A shell's centre is the mean energy of the middle 80% of its filled states, over all its element's atoms, and its marks are the means around their 10% and 90% points. Its count includes its share of the bonds, so a formally empty shell has one too.", "What a shell has below the lowest energy that is counted, as in the 2s bands of N, O and F, is left out, so its count can be short.", "Energies are from the valence-band top, and states are counted down to −12 eV, or −17 for Ba 5p. A shell may have gaps between its marks, so its centre is a mean and needn't be a level. Weight in a distant band can pull a mark far out, and the centre too.", "The U lowers the filled states of the shell that it acts on and raises the empty ones, so these figures depend on its size.", "The shares of the highest filled and the lowest empty state are means over any states that are degenerate with them. Those within 0.3 eV can differ, since a flatter band nearby can outweigh that state.", "The rest of the states lies in shells that aren't named, such as most elements' outer s, or in no orbital, as between the atoms. Most metals' empty p shells aren't projected on, so their neighbours' counts and shares take in part of that weight.", "The empty d shell of Ba is projected on for the shares, and not for the counts.", "The d shell of Ba is wide enough to take in part of the neighbours' states, so its weight in the filled states can be too high.", "These states are calculated without spin–orbit coupling, which would split Ba 5p.", "The remaining notes are on the crystal's structure and ground state.", "In our tests on oxides of divalent Mn or Ni, the gap in r²SCAN with a U was mostly too narrow, by up to 1.8 eV.", "r²SCAN+U can choose the wrong magnetic order, or give one to a crystal that really has none."], "structure": {"cell": {"a": 3.892, "b": 15.93, "c": 5.184}, "sites": [["Ba", "2a", 0, 0, 0], ["Mn", "4d", 0, 0.2626, 0.4666], ["Ti", "4d", 0, 0.3882, 0.9871], ["O", "2b", 0, 0.5, 0.8574], ["O", "4d", 0, 0.1176, 0.4253], ["O", "4d", 0, 0.2725, 0.8643], ["O", "4d", 0, 0.3883, 0.3318]], "relaxed_in": "r²SCAN+U (U = 1.7 eV on Mn and 1.4 eV on Ti)", "starting_structure": "a calculated one from the Alexandria database"}, "values": {"filled_shells": {"Ba 5p": {"electrons_per_atom": 5.9, "centre_eV": -11.67, "lower_mark_eV": -11.9, "upper_mark_eV": -10.6}, "Mn 3d": {"electrons_per_atom": 5.2, "centre_eV": -2.65, "lower_mark_eV": -5.1, "upper_mark_eV": -0.6}, "Ti 3d": {"electrons_per_atom": 2.0, "centre_eV": -4.21, "lower_mark_eV": -5.4, "upper_mark_eV": -2.5}, "O 2p": {"electrons_per_atom": 5.1, "centre_eV": -3.59, "lower_mark_eV": -5.3, "upper_mark_eV": -1.6}}, "shares_within_0.3_eV_of_the_valence_band_top_percent": {"O 2p": 48, "Mn 3d": 45, "Ti 3d": 3, "Ba 5d": 1, "the rest": 3}, "shares_within_0.3_eV_of_the_conduction_band_bottom_percent": {"Ti 3d": 89, "O 2p": 6, "Mn 3d": 3, "Ba 5d": 1, "the rest": 2}, "shares_of_the_highest_filled_state_percent": {"O 2p": 52, "Mn 3d": 41, "Ti 3d": 3, "Ba 5d": 1, "the rest": 3}, "shares_of_the_lowest_empty_state_percent": {"Ti 3d": 88, "Mn 3d": 5, "O 2p": 5, "Ba 5d": 2}}, "ground_state": {"method": "r²SCAN+U", "program": "our DFT code", "energy_above_hull_meV_per_atom": 47, "magnetic_order": "antiferromagnetic"}, "notes_on_the_results": {"notes": ["The highest energy at which Ba 5p holds most of the states is −11.42 eV, and the next band begins 5.45 eV above that."]}, "run_times": {"this_property": ["Our DFT code, r²SCAN+U single point with density of states, 2 runs (12 atoms, 7×7×7 k-mesh, 15×15×15 k-mesh for the density of states, spin-polarised): 3.1 to 4.1 min each on 16 vCPUs (AMD EPYC).", "Of these, the runs added for the analysis of the shells (methods run: r²SCAN+U) used 50 vCPU-minutes.", "Of these, the runs added for the analysis of the band edges (methods run: r²SCAN+U) used 65 vCPU-minutes.", "A calculation may also rest on runs that weren't added for it."]}}